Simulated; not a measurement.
{"formula": "La(NO3)3", "space_group": "P2_1/c", "property": "band gap", "method": {"name": "HSE06, without phonons or spin–orbit coupling, but for the values that name the coupling", "program": "dft", "known_error": "In our tests on crystals other than halides to which it gave 4 to 6 eV, HSE06 missed 14 measured band gaps by 0.4 eV on average, nearly always too narrow, and 28 edges of absorption by as much, either way."}, "notes": ["The nitrate ion also absorbs light near 4.1 eV, by an excitation within the ion, which a band gap leaves out (in water at 303 nm: Holliman et al., 2017, Sci. Rep. 7, 11105).", "Coordinates of k are in the reciprocal axes of the conventional cell."], "values": {"band_gap_eV": 5.31, "gap_type": "indirect, but nearly direct", "valence_top_at": "zone-boundary point k = (0.5, 0, 0)", "conduction_bottom_at": "Γ", "least_direct_gap_eV": 5.33, "least_direct_gap_at": "Γ", "band_gap_with_spin_orbit_eV": 5.31}, "structure": {"cell": {"a": 10.994, "b": 6.404, "c": 10.081, "beta": 93.79}, "sites": [["La", "4e", 0.2396, 0.1698, 0.2095], ["N", "4e", -0.0017, 0.12, 0.6617], ["N", "4e", 0.2943, 0.7178, 0.1904], ["N", "4e", 0.3869, 0.2105, 0.9672], ["O", "4e", 0.0406, 0.2319, 0.5739], ["O", "4e", 0.0641, 0.083, 0.7666], ["O", "4e", 0.1063, 0.5479, 0.8539], ["O", "4e", 0.2247, 0.6949, 0.6034], ["O", "4e", 0.2689, 0.2134, 0.9555], ["O", "4e", 0.3173, 0.5281, 0.1822], ["O", "4e", 0.3412, 0.6763, 0.7845], ["O", "4e", 0.4363, 0.1545, 0.0751], ["O", "4e", 0.4427, 0.2345, 0.3713]], "relaxed_in": "r²SCAN+rVV10", "starting_structure": "a guess, made by putting other elements into another crystal's structure, and relaxing or resizing it with learned potentials"}, "ground_state": {"method": "r²SCAN+rVV10", "program": "dft", "energy_above_hull_meV_per_atom": 0, "band_gap_eV": 3.83, "magnetic_order": "none"}, "notes_on_the_results": {"notes": ["At their nearest, the two edges' k-points lie 0.29 Å⁻¹ apart.", "Spin–orbit coupling doesn't change the gap in r²SCAN on this structure, and so is taken not to change HSE06's."]}, "run_times": {"this_property": ["HSE06 single point with band energies (52 atoms, 12 k-points, bands at 6 k-points): 39 s on 32 vCPUs (AMD EPYC).", "r²SCAN single point, 2 runs (52 atoms): 7 s (18 k-points) and 19 s (60 k-points) on 16 vCPUs (AMD EPYC).", "r²SCAN single point with band energies, 2 runs (52 atoms, 18 k-points): 13 s (bands at 15 k-points) and 24 s (bands at 45 k-points) on 16 vCPUs (AMD EPYC).", "r²SCAN+SOC single point with band energies (52 atoms, 18 k-points, with a search for the band edges over many further k-points): 38 s on 16 vCPUs (AMD EPYC).", "Together these used 48 vCPU-minutes.", "Of these, the runs added for a study of the band edges with spin–orbit coupling (methods run: r²SCAN, r²SCAN+SOC) used 27 vCPU-minutes.", "A calculation may also rest on runs that weren't added for it."]}}